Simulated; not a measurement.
{"film": "amorphous InGaZnO₄", "defect": "one added H", "series": "Added H atoms in amorphous InGaZnO₄, from site to site", "method": "Plane-wave PAW DFT in our DFT code, at the one k-point (¼, ¼, ¼) and at the film's own fixed lattice. r²SCAN found the structures, with the middle of a smooth cutoff at 330 eV in the searches and then at 540 eV. HSE06, DD-PBE0 and HISS are single points at those structures, at 510 eV. DD-PBE0 has 1/ε∞ = 0.276 of exact exchange, by the film's calculated ε∞, and HISS is a double range-separated hybrid. An even number of electrons was relaxed without spin, and then tested for a lower magnetic state in r²SCAN, but in the hybrids only at saddles with a narrow gap. \"HSE06, relaxed\" is no single point, but has each structure converged again in HSE06. At each charge DFT relaxed starting structures about the site, and for a full shell that stayed there a learned potential proposed more. The lowest form at the site was taken, which needn't be the lowest in the cell. Where hops were searched, it then settled, step by step, into any lower minimum that it reaches with its electrons kept, either over less than 0.2 eV or, if that minimum is no hop away, by a way no higher than its lowest hop. Values are for the settled form unless they say otherwise. H was searched throughout one sphere, of radius 3.5 Å about an O, so its forms lie at different places. At +1 it's a hydroxyl. At −1 it was searched as H⁻ on metal, and separately as a hydroxyl beside two electrons that metals trap within 4.2 Å of the H, and a level takes the lower of those in each method unless it says otherwise. That second search mostly began by drawing two metals together as the O between them made way. It had no learned potential, hops or settling, so how fast its form arises is unknown, and charge 0 wasn't started from it. A formation energy has the Fermi level at the conduction edge, counts O from ½O₂ and H from ½H₂ at rest, and has Kumagai and Oba's correction for a charge's images. A level (q/q′) is the Fermi level at which those charges tie. Levels are counted from the same method's conduction edge in the perfect cell, with its atoms at rest, so a negative one is in the gap and a positive one in the band. That edge is at Γ, from a 2×2×2 mesh. Electrons that spread over more than a quarter of the atoms are the band's, and give no value. Atoms' shares and charges, lengths and harmonic wavenumbers are r²SCAN's. A free energy adds the ideal gas and three modes for each atom that comes or goes, and no other change in the film's vibrations or edges. To see whether the glass itself had relaxed, each full shell's form was undone, with any missing O put back in the best of up to 25 holes. A form one hop away wasn't, and may include such a gain. It's the end of one of the lowest few hops, and others may end lower. In, Ga and Zn count as bonded to O within 2.65, 2.35 and 2.5 Å, and to H within 2.45, 2.2 and 2.25. A bond to O is broken or made if it passes that by 0.15 Å on both sides. Coordinates are in Å from the O, the vacant site, the H or the middle of two H.", "film's_making": "The film is modelled by 8 cubic, periodic and stoichiometric cells of 168 atoms, with no surface and no hydrogen of their own. A learned potential cooled each from a melt, at 10 K/ps from 1,900 to 700 K, at no pressure. r²SCAN relaxed the cells to zero pressure, though a cube keeps a shear stress of about 1 GPa, and aged them: it put a vacancy (neutral, and +2) or a proton at each O, or a hydride beside each metal atom, relaxed, undid that and relaxed again, and kept any form that was over 0.04 eV lower with no O–O or metal–metal bond. A wider search can still find lower ones. A sputtered or ALD film isn't made so, and its structure may differ.", "known_errors": "At 34 sites r²SCAN's search was repeated with twice the effort and another seed. Of their 60 forms, 49 kept their energy within 0.05 eV. Seven came out lower, by up to 0.4 eV (about 30% of r²SCAN's gap), and four higher, by up to 0.75. Forms in five compositions were relaxed again in cells eight times as large, in r²SCAN at the lower cutoff and with no new search. Some bare vacancies then gave their electrons to the band, and fell by 0.4 to 1.5 eV (30% of r²SCAN's gap or more), so the small cell can hold forms that a film wouldn't. They were all three neutral ones whose filled level lay within 0.3 eV of the conduction edge, three of 13 from there to 0.7, and seven of nine at +1 within 0.6, but none of 13 deeper forms. With electrons kept at the defect, 39 levels moved by 0.05 eV (root mean square; 4% of that gap), and 81 formation energies by 0.06, but 20 others, in which more than five atoms move over 0.5 Å, by 0.18 (15%). At the same structures, 16 r²SCAN levels differed in VASP by 0.04 eV, and 40 formation energies by 0.07 (root mean squares; 3 and 5% of the gap). From each method's conduction edge, 29 levels lay on average 0.57 eV higher in r²SCAN than in the RPA with G₀W₀'s edge, and 0.40 higher in HSE06 (19 and 14% of G₀W₀'s gap). DD-PBE0's and HISS's differed from the RPA's by 2 and 5% of it (root mean squares), though their gaps are 17% wider. Those tests were made before the hydroxyl was searched at −1. With about twice the starts its energy stayed within 0.05 eV at 17 of 24 sites, fell at six, by up to 0.3 eV (about 25% of r²SCAN's gap), and rose at one, by 0.4. A site then also starts from the whole cell's other minima, which lowered about one in eight, by a median of 0.3 eV and up to 1.2. Others may be missed by as much. In cells eight times as large, 20 forms with two electrons trapped beside one H were relaxed again too. Five of the nine whose filled level lay over r²SCAN's conduction edge or within 0.3 eV of it gave them to the band, but none of 11 deeper ones. With their electrons kept, their levels moved by 0.05 eV (root mean square; 3% of r²SCAN's gap). With the hydroxyl, 13 r²SCAN levels differed in VASP by 0.02 eV (2% of the gap), and 11 lay on average 0.57 eV over the RPA's, HSE06's 0.36 over, DD-PBE0's 0.04 under and HISS's 0.06 over (19, 12, 1 and 2% of G₀W₀'s gap). The correction for images puts its whole charge at the H, which by a model of two point charges lowers its level by about 0.02 eV.", "lab_check": "We found no measured thermodynamic level or formation energy of this defect in an amorphous film, so those and their trends with composition are unchecked. r²SCAN and HSE06 make H a shallow donor in crystalline ZnO, In₂O₃ and β-Ga₂O₃, as H or muonium is observed to be, while DD-PBE0 and HISS put its (+1/−1) level 0.3 eV under β-Ga₂O₃'s conduction edge. In dense amorphous InGaZnO₄ each method makes the lowest H⁺ stabler than the lowest H⁻ up to the conduction edge, in all eight cells, and in HSE06 no neutral atom was stable at any of 58 sites, as measured carriers and muons imply. A hydroxyl beside two trapped electrons, which was searched after that check, is stabler than the cell's lowest H⁺ at the edge in one of them in DD-PBE0 and HISS, and in none in r²SCAN or HSE06. With no bar set, H⁻'s filled level there (at the 50 or so sites where it stood out from the valence band) was on average 27% shallower in HSE06 than a measured state that grows with H but may be OH's, and 3 to 6% deeper in HISS and DD-PBE0. Five of hydrogen's harmonic wavenumbers in crystalline ZnO and In₂O₃ were 5.3% from measured ones in r²SCAN (root mean square, with the stretches' anharmonicity taken out), which just misses our bar of 5%. HSE06's gap of amorphous InGaZnO₄ is 21% under measured ones, and DD-PBE0's and HISS's are 8 to 9% over.", "cell": {"atoms": "In24 Ga24 Zn24 O96", "side_Å": 12.85, "film's_density_g/cm³": 5.84}, "site": "cell 7, site 126, an O that was chosen at random, apart from its cell's others", "cell's_gap_eV": {"r²SCAN": 1.25, "HSE06": 2.35, "DD-PBE0": 3.3, "HISS": 3.25, "HSE06, relaxed": 2.42}, "calculated_static_permittivity_in_the_correction": 13.1, "charges": [{"charge": "+1", "starting_structures": "62, of which 15 went to another place or bonding", "hydrogen_is": "a hydroxyl", "hydrogen": [{"nearest_O_Å": 0.986, "next_O_Å": 1.79, "between_those_O_Å": 2.72, "nearest_O's_metals": "Zn at 1.94 Å (4 O), In at 2.14 Å (6 O), Zn at 2.14 Å (5 O)", "Bader_charge_e": 0.61}], "from_the_chosen_site_Å": 2.58, "film's_change": {"furthest_move": "In by 0.33 Å"}, "atoms_within_3.5_Å_xyz": "H 0.00 0.00 0.00; O -0.59 0.02 -0.79; O 0.55 -0.52 1.63; In -2.23 0.97 0.21; Zn 0.25 0.60 -2.44; O -0.80 1.93 1.46; Zn -0.67 -2.00 -1.53; In 2.17 -1.35 0.54; Ga -0.92 -1.67 1.86; O 1.94 1.90 -0.23; O -0.99 -2.66 0.29; O 1.36 -2.24 -1.16; Ga 0.50 1.15 2.72; O -2.33 -0.47 1.96; In 0.59 3.39 0.51", "H's_wavenumbers_cm⁻¹": [3304, 1150, 838], "formation_energy_eV": {"r²SCAN": -0.95, "HSE06": -0.85, "DD-PBE0": -0.47, "HISS": -0.59, "HSE06, relaxed": -0.79}, "of_which_the_images'_correction_in_r²SCAN_eV": 0.12, "to_add_for_a_free_energy_eV": {"for its H, against 0.05 bar of H₂": {"100 °C": 0.45, "250 °C": 0.57}}}, {"charge": "0", "searched_without": "any start from the hydroxyl beside trapped electrons, which with one electron may be a form too, and the lowest", "starting_structures": "2, of which 2 gave electrons to the conduction band", "no_form": "r²SCAN found none here, and the hybrids weren't tried."}, {"charge": "−1", "searched_as": "H⁻ on metal", "starting_structures": "45, of which 11 went to another place or bonding and 10 gave electrons to the conduction band", "hydrogen_is": "H on metal", "hydrogen": [{"nearest_O_Å": 2.609, "its_metals": "Zn at 1.59 Å (4 O), In at 2.15 Å (4 O)", "Bader_charge_e": -0.42}], "from_the_chosen_site_Å": 3.14, "film's_change": {"furthest_move": "O by 1.52 Å", "move_over_0.5_Å": "2 O, 1 Ga and 2 Zn", "bonds_broken": "1 Zn–O", "bonds_made": "1 Ga–O and 1 Zn–O"}, "atoms_within_3.5_Å_xyz": "H 0.00 0.00 0.00; Zn -0.29 0.27 -1.54; In 1.29 -1.39 1.01; O 1.53 2.06 0.47; O -0.04 -0.73 2.51; O -2.40 -0.70 -0.79; O 0.73 -2.58 -0.61; O 1.54 0.77 -2.25; Zn -1.26 -2.35 -0.98; O -1.39 1.70 2.02; In -2.82 0.73 0.72; O 3.00 -0.47 0.33; O -0.74 -1.23 -2.82; Ga 2.18 2.16 -1.18; O -1.47 -2.79 0.96; O -1.52 1.53 -2.49; In -0.03 3.26 1.17; Ga -1.54 -1.81 2.53", "H's_wavenumbers_cm⁻¹": [1652, 714, 670], "highest_filled_Kohn–Sham_level_with_over_8%_on_H,_where_near_or_over_the_valence_edge_eV": {"r²SCAN": -1.16, "HSE06": -2.08, "DD-PBE0": -3.0, "HISS": -2.89, "HSE06, relaxed": -2.1}, "formation_energy_eV": {"r²SCAN": 1.57, "HSE06": 1.48, "DD-PBE0": 1.08, "HISS": 1.2, "HSE06, relaxed": 1.44}, "of_which_the_images'_correction_in_r²SCAN_eV": 0.08, "to_add_for_a_free_energy_eV": {"for its H, against 0.05 bar of H₂": {"100 °C": 0.3}}}, {"charge": "−1", "searched_as": "a hydroxyl beside two trapped electrons", "starting_structures": "92, of which 58 gave electrons to the conduction band, 17 went to another place or bonding and 2 trapped their charge elsewhere in the film", "hydrogen_is": "a hydroxyl", "hydrogen": [{"nearest_O_Å": 1.011, "next_O_Å": 1.63, "between_those_O_Å": 2.61, "nearest_O's_metals": "In at 2.10 Å (5 O), Ga at 2.22 Å (5 O), In at 2.28 Å (7 O)", "Bader_charge_e": 0.62}], "trapped_electrons": {"of_the_highest_filled_level": "In with 4 O has 35% (and gains 0.91 e), In with 5 O has 4% (and gains 0.05 e)", "closest_of_those_metals": "In–In at 3.54 Å, against 3.85 in the perfect film"}, "from_the_chosen_site_Å": 3.0, "film's_change": {"furthest_move": "O by 1.71 Å", "move_over_0.5_Å": "3 O, 1 Zn, 1 Ga and 1 In", "bonds_broken": "1 In–O and 1 Zn–O", "bonds_made": "1 In–O, 1 Ga–O and 1 Zn–O"}, "atoms_within_3.5_Å_xyz": "H 0.00 0.00 0.00; O 1.01 0.02 0.07; O -1.50 -0.42 -0.51; In 1.20 -1.82 1.05; Zn -1.07 0.07 -2.29; O -0.56 -1.26 2.20; Ga 1.59 1.58 -1.40; O 0.73 0.53 -2.67; O 1.27 2.55 0.15; Zn -1.34 -2.32 -0.98; O 0.53 -2.79 -0.72; O -1.92 1.32 1.79; In -0.68 2.83 0.82; In 2.52 1.20 1.32; O 0.58 1.81 2.53; Ga -0.67 0.45 3.06; In -3.20 0.26 0.43", "H's_wavenumbers_cm⁻¹": [2817, 1231, 893], "trapped_electrons'_Kohn–Sham_level_eV": {"r²SCAN": 0.01, "HSE06": -0.4, "DD-PBE0": -1.18, "HISS": -0.7}, "formation_energy_eV": {"r²SCAN": 1.78, "HSE06": 1.66, "DD-PBE0": 1.31, "HISS": 1.58}, "of_which_the_images'_correction_in_r²SCAN_eV": 0.05, "relaxed_at_+1,_in_r²SCAN_at_the_lower_cutoff": {"over_the_form_given_at_+1_eV": 0.54, "film's_furthest_atom_from_its_first_place_Å": 0.43}}], "level_(+1/−1)_from_the_conduction_edge_eV": {"r²SCAN": 1.26, "HSE06": 1.16, "DD-PBE0": 0.78, "HISS": 0.89, "HSE06, relaxed": 1.12}, "that_level_with_each_form_at_−1_eV": {"searched as H⁻ on metal": {"r²SCAN": 1.26, "HSE06": 1.16, "DD-PBE0": 0.78, "HISS": 0.89, "HSE06, relaxed": 1.12}, "searched as a hydroxyl beside two trapped electrons": {"r²SCAN": 1.37, "HSE06": 1.25, "DD-PBE0": 0.89, "HISS": 1.08}}, "stable_charge_at_the_conduction_edge,_before_any_hop": {"r²SCAN": "+1", "HSE06": "+1", "DD-PBE0": "+1", "HISS": "+1", "HSE06, relaxed": "+1"}, "those_methods_agree_on_it": true, "notes": ["In the second form at −1, in r²SCAN, the highest filled level lies over the conduction edge or within 0.3 eV of it, so in a larger cell the band may take its electrons.", "In the second form at −1, relaxing in HSE06 led to another structure, with a move of 0.8 Å, so that has no value."], "note_on_the_runs": "A run of rough relaxations has up to four, with the time of all and the steps of the longest.", "run_times": ["rough r²SCAN relaxations of a search, in our DFT code, 34 runs (168 to 169 atoms): 43 to 627 s each on 8 vCPUs (AMD EPYC).", "relaxations with a learned potential, and not DFT, 2 runs (169 atoms): 7 s each on one shared H100.", "r²SCAN relaxation and single point, in our DFT code, 3 runs (169 atoms): 192 to 366 s each on 8 vCPUs (AMD EPYC).", "single points in HSE06, DD-PBE0, HISS, with the search for lower states, in our DFT code, 3 runs (168 to 169 atoms): 37 to 46 s each on one H200.", "HSE06 relaxation and single point, in our DFT code, 3 runs (168 to 169 atoms): 20 to 26 s each on one H200.", "r²SCAN force constants by finite differences, in our DFT code, 3 runs (169 atoms): 181 to 492 s each on 8 vCPUs (AMD EPYC, Intel Xeon).", "the molecule H₂ in each method, in our DFT code (2 atoms): 114 s on 8 vCPUs (AMD EPYC).", "rough r²SCAN relaxations of a search, in our DFT code, 25 runs (168 to 169 atoms): 187 to 1,728 s each on 4 vCPUs (AMD EPYC, Intel Xeon).", "single points in HSE06, DD-PBE0, HISS, with the search for lower states, in our DFT code (169 atoms): 48 s on one H100.", "HSE06 relaxation and single point, in our DFT code (169 atoms): 28 s on one H100.", "r²SCAN relaxation and single point, in our DFT code (168 atoms): 13 s on one H200.", "single points in r²SCAN, HSE06, DD-PBE0, HISS, with the search for lower states, in our DFT code (168 atoms): 134 s on one H200.", "single points in HSE06, with the search for lower states, in our DFT code (168 atoms): 43 s on one H200."]}